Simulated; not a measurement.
{"formula": "AgIn5Se4S4", "space_group": "P-42m", "property": "Seebeck coefficient against doping and temperature", "of": {"carriers": "electrons"}, "method": {"name": "Boltzmann equation at a constant relaxation time, on HSE06's bands with spin–orbit coupling, as our own script fitted them to its levels and r²SCAN's", "program": "The DFT code and BoltzTraP2 26.3.1", "known_error": "In our tests on 16 doped crystals with gaps under 1 eV in r²SCAN, it missed 66 measured coefficients by 20 μV/K in the median, and nine in ten by under 70. Our checks add no k-points between the lines that a note describes, so a value can occasionally be off by several times what they show, above all where many bands cross near an edge, as in a supercell."}, "notes": ["Each mass is that of one parabolic band with as many electrons and the same conductivity or Seebeck coefficient.", "The values without an axis are for grains of all orientations side by side.", "While one sign of carrier conducts, the coefficient depends on how the relaxation time changes with energy, and not on its length. The second set of values has scattering in proportion to the density of states, which in doped crystals missed measurements by more, nearly always falling short, and sometimes had the wrong sign.", "The highest power factor is sought among the dopings of 10¹⁷ to 10²¹ per cm³ that give the coefficient the carriers' own sign, and leave the Fermi level within 0.5 eV of the gap.", "Doping only moves the Fermi level in the static crystal's bands, which is crude at 10²¹ per cm³. Phonon drag and polarons are left out, and whether the crystal can be so doped or so heated isn't calculated.", "The remaining notes are on the crystal's structure and ground state.", "r²SCAN+rVV10 puts Cu's and Ag's filled d levels too high, so such a compound's gap is typically 0.6 to 1.1 eV too narrow, and can close."], "caution": "Some of these results are doubtful; see the notes after them.", "structure": {"cell": {"a": 5.71, "c": 11.484}, "sites": [["Ag", "1a", 0, 0, 0], ["In", "1b", 0.5, 0.5, 0.5], ["In", "4m", 0, 0.5, 0.2566], ["Se", "4n", 0.2755, 0.2755, 0.1227], ["S", "4n", 0.2338, 0.2338, 0.6081]], "relaxed_in": "r²SCAN+rVV10", "starting_structure": "a calculated one, made by putting other elements into a structure from the Materials Project or the Crystallography Open Database and relaxing it with the learned potential PET-OMat"}, "values": {"net_doping_per_cm3": [1e+18, 1e+19, 1e+20, 1e+21], "seebeck_coefficient_microvolt_per_K": {"300 K": [-275, -108, -29, null], "600 K": [-366, -181, -58, null], "900 K": [-422, -232, -87, null]}, "seebeck_coefficient_with_scattering_by_density_of_states_microvolt_per_K": {"300 K": [-227, -71, -9, null], "600 K": [-312, -131, -20, null], "900 K": [-363, -174, -35, null]}, "seebeck_coefficient_by_axis_microvolt_per_K": {"a": {"300 K": [-275, -108, -29, null], "600 K": [-366, -181, -58, null], "900 K": [-422, -232, -87, null]}, "c": {"300 K": [-276, -109, -29, null], "600 K": [-367, -182, -59, null], "900 K": [-424, -233, -87, null]}}, "conductivity_over_relaxation_time_1e18_per_ohm_m_s": {"300 K": [0.15, 1.4, 10, null], "600 K": [0.14, 1.3, 10, null], "900 K": [0.13, 1.2, 9.9, null]}, "conductivity_over_relaxation_time_by_axis_1e18_per_ohm_m_s": {"a": {"300 K": [0.15, 1.4, 11, null], "600 K": [0.14, 1.3, 10, null], "900 K": [0.13, 1.2, 9.9, null]}, "c": {"300 K": [0.15, 1.4, 10, null], "600 K": [0.14, 1.3, 10, null], "900 K": [0.13, 1.2, 9.9, null]}}, "undoped_seebeck_coefficient_microvolt_per_K": {"600 K": -674, "900 K": -440}, "undoped_seebeck_coefficient_with_scattering_by_density_of_states_microvolt_per_K": {"600 K": -968, "900 K": -635}, "undoped_seebeck_coefficient_by_axis_microvolt_per_K": {"a": {"600 K": -538, "900 K": -340}, "c": {"600 K": -1023, "900 K": -697}}, "undoped_conductivity_over_relaxation_time_1e18_per_ohm_m_s": {"600 K": 7.3e-05, "900 K": 0.0059}, "undoped_conductivity_over_relaxation_time_by_axis_1e18_per_ohm_m_s": {"a": {"600 K": 7.9e-05, "900 K": 0.0064}, "c": {"600 K": 6.2e-05, "900 K": 0.005}}, "undoped_carriers_of_each_sign_per_cm3": {"600 K": 450000000000000.0, "900 K": 4e+16}, "fermi_level_above_the_conduction_band_bottom_eV": {"300 K": [-0.01, 0.08, 0.36, null], "600 K": [-0.09, 0.06, 0.35, null], "900 K": [-0.19, 0.01, 0.33, null]}, "conductivity_mass_in_electron_masses": {"300 K": [0.19, 0.2, 0.27, null], "600 K": [0.21, 0.21, 0.27, null], "900 K": [0.22, 0.23, 0.28, null]}, "seebeck_mass_in_electron_masses": {"300 K": [0.18, 0.18, 0.21, null], "600 K": [0.19, 0.19, 0.21, null], "900 K": [0.19, 0.2, 0.22, null]}, "highest_power_factor_over_relaxation_time_1e10_W_per_m_K2_s": {"300 K": 1.7, "600 K": 4.6, "900 K": 8.2}, "doping_at_that_power_factor_per_cm3": {"300 K": 7e+18, "600 K": 2e+19, "900 K": 4e+19}, "seebeck_coefficient_at_that_power_factor_microvolt_per_K": {"300 K": -134, "600 K": -137, "900 K": -137}, "gap_of_these_bands_eV": 1.21}, "ground_state": {"method": "r²SCAN+rVV10", "program": "dft", "energy_above_hull_meV_per_atom": 37, "magnetic_order": "none"}, "notes_on_the_results": {"notes": ["The bands are r²SCAN's, corrected by a fit to HSE06's own levels at 34 k-points. Near the edges the fit misses a point that is left out of it by about 8 meV, on average.", "The bands have a gap of 1.21 eV, against a gap of 0.67 eV in r²SCAN with spin–orbit coupling.", "Within 0.3 eV of their bottom, the conduction bands have minima at Γ (one valley).", "The sums count the calculated bands' states within 1.2 eV of the band edges, with BoltzTraP2's limit on the Fermi function's argument (fd._FD_XMAX) set to 60. For the second set, our script finds the mean squared velocity at each energy in bins of 0.005 meV, on up to eight randomly shifted k-meshes.", "BoltzTraP2 interpolated the bands from 521 k-points that symmetry leaves distinct, and misses further points near the edges by about 1 meV. The crystal's lattice planes lie up to 11.5 Å apart, so each k-point near a band edge was put on a line of 16 across the zone, at right angles to those planes. As a check, the sums were repeated with lines of half as many, and with a Fourier series that is smoother from one line to the next, each time with other random shifts. That changes the given tables of Seebeck coefficients and conductivities by 4% or less, with a coefficient's size taken as at least 86 μV/K and at most 500.", "The undoped values hang on the gap, and the coefficient above all on the assumption that electrons and holes have the same relaxation time. At 600 and 900 K they hold only for a perfect crystal, since a real one's defects can outnumber so few carriers. At 300 K so few carriers cross the gap that they aren't given.", "A null Seebeck coefficient at one doping is where the Fermi level would lie over 0.5 eV beyond the gap, which wasn't calculated."]}, "run_times": {"this_property": ["r²SCAN single point, 2 runs (14 atoms): 11 s (32 k-points) and 23 s (100 k-points) on 4 vCPUs (AMD EPYC).", "r²SCAN single point with band energies (14 atoms, 64 k-points, bands at 59 k-points): 17 s on 16 vCPUs (AMD EPYC).", "r²SCAN single point with band energies (14 atoms, 64 k-points, bands at 14 k-points): 20 s on 4 vCPUs (AMD EPYC).", "r²SCAN+SOC single point with band energies, 7 runs (14 atoms, 75 k-points): from 22 s (bands at 4 k-points) to 71 s (bands at 48 k-points) on 16 vCPUs, summing to 4.8 min.", "Gaussian-process model of a hybrid's correction to the bands, 3 runs: 1 to 2 s each on 4 vCPUs (Intel Xeon), summing to 4 s.", "HSE06+SOC single point with band energies, 2 runs (14 atoms, 8 k-points, light settings): 3.5 min (bands at 12 k-points) and 4.8 min (bands at 18 k-points) on 32 vCPUs (Intel Xeon).", "r²SCAN+SOC single point with band energies, 4 runs (14 atoms, 75 k-points): from 3.2 min (bands at 87 k-points) to 4.8 min (bands at 88 k-points) on 16 vCPUs (Intel Xeon), summing to 16 min.", "BoltzTraP2, band interpolation and Boltzmann transport, 3 runs (14 atoms, 10 bands): from 13 s to 17 s (both of those: 521 irreducible k-points) on 4 vCPUs (AMD EPYC), summing to 46 s.", "BoltzTraP2, band interpolation and search for valleys (14 atoms, 10 bands, 177 irreducible k-points): 5 s on 4 vCPUs (AMD EPYC).", "Together these used 10 vCPU-hours."]}}